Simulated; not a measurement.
{"formula": "Fe4O5", "space_group": "Cmcm", "property": "the elastic constants, and the bulk, shear and Young's moduli, in a hybrid", "method": {"name": "small strains in a hybrid, starting from the crystal as relaxed in r²SCANh", "program": "dft", "run_in": "r²SCANh", "in_general": "The crystal is strained slightly along each independent direction, in the hybrid that relaxed it and its own magnetic order. Each cell's atoms are relaxed on a coarse k-mesh, and r²SCAN's change of stress on a fine one corrects for that, except in a magnetic or correlated insulator, or where a strain nearly closes r²SCAN's gap. The moduli are Hill's means at 0 K. The DFT code relaxes the crystal and each strained cell's atoms, and gives the stresses. Our own scripts combine them and fit the constants.", "caveats": ["Those differ slightly, which adds to the error of any difference between the runs, and can by itself fail a check."]}, "caution": "Some of these results are doubtful; see the notes after them.", "values": {"bulk_modulus_in_GPa": 209, "shear_modulus_in_GPa": 87, "Young's_modulus_in_GPa": 229}, "structure": {"cell": {"a": 2.847, "b": 9.824, "c": 12.553}, "sites": [["Fe", "4a", 0, 0, 0], ["Fe", "4c", 0, 0.5049, 0.25], ["Fe", "8f", 0, 0.2585, 0.6194], ["O", "4c", 0, 0.8478, 0.25], ["O", "8f", 0, 0.0912, 0.1445], ["O", "8f", 0, 0.3598, 0.0441]], "relaxed_in": "r²SCANh", "starting_structure": "a measured one from the Crystallography Open Database"}, "notes_on_the_results": {"notes": ["The DFT code strained the relaxed crystal in r²SCANh. Its largest moment is 3.78 μB. Its stresses are corrected for a coarse k-mesh by runs of r²SCAN. r²SCAN has next to no gap there, so a second coarse mesh checks that correction. With unscreened exchange a metal's shear constants may be further off.", "Elastic constants in GPa (atoms relaxed under strains of about 2%, x along a and y in the plane of a and b, averaged over magnetic domains): C₁₁ = 381, C₁₂ = 144, C₁₃ = 130, C₂₂ = 374, C₂₃ = 150, C₃₃ = 295, C₄₄ = 87.7, C₅₅ = 56.6, C₆₆ = 94.1.", "A polycrystal, by Hill's mean: bulk modulus 209 GPa, shear modulus 86.8 GPa, Young's modulus 229 GPa, Poisson's ratio 0.32.", "With 40 k-points on the coarse mesh in place of 24, the bulk and shear moduli are 209 and 86.5 GPa, and single strains' stiffnesses move by up to 1%.", "Held at r²SCANh's lattice and not its own, and with its atoms relaxed, r²SCAN gives a bulk modulus of 205 GPa and a shear modulus of 77.1 GPa."], "on_the_method": {"caveats": ["The DFT code strained the relaxed crystal in r²SCANh. Its largest moment is 3.78 μB. Its stresses are corrected for a coarse k-mesh by runs of r²SCAN.", "r²SCAN has next to no gap there, so a second coarse mesh checks that correction. With unscreened exchange a metal's shear constants may be further off.", "With 40 k-points on the coarse mesh in place of 24, the bulk and shear moduli are 209 and 86.5 GPa, and single strains' stiffnesses move by up to 1%."]}}, "run_times": {"this_calculation": ["r²SCAN relaxation in a fixed cell for the elastic constants, 9 runs (18 atoms, 1,296 k-points, spin-polarised): from 8.1 min (6 steps) to 31 min (8 steps) on 16 vCPUs, summing to 2.4 h.", "r²SCANh relaxation in a fixed cell for the elastic constants, 9 runs (18 atoms, 24 k-points, spin-polarised): from 7.8 min to 23 min (both of those: 6 steps) on 16 vCPUs, summing to 2.0 h.", "r²SCAN single point for the elastic constants, 17 runs (18 atoms, spin-polarised): from 12 s (24 k-points) to 23 s (40 k-points) on 4 vCPUs (Intel Xeon), summing to 4.7 min.", "r²SCAN single point for the elastic constants, 9 runs (18 atoms, 1,296 k-points, spin-polarised): 99 s to 8.1 min each on 16 vCPUs, summing to 36 min.", "r²SCANh single point for the elastic constants, 8 runs (18 atoms, 40 k-points, spin-polarised): 2.2 to 3.8 min each on 16 vCPUs, summing to 24 min.", "Together these used 87 vCPU-hours."]}}